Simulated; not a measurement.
{"formula": "MgNiF4", "space_group": "I4_1md", "property": "lattice thermal conductivity", "of": {"temperature_K": 300}, "method": {"name": "the phonons' Boltzmann equation with three-phonon, four-phonon and isotope scattering but none by spins, and wave-like tunnelling between branches, on forces from r²SCAN+U", "program": "The DFT code, phono3py 4.13 and FourPhonon 1.3, with our own scripts for the force constants", "known_error": "In our test of r²SCAN near 300 K on 44 crystals that are bonded in three dimensions, it lay typically 13% above single crystals' measured values and 50% above polycrystals', and one in ten was off by a factor of 2. None of those was a metal or a magnet, or held hydrogen."}, "notes": ["The conductivity is a mean over directions, for the perfect lattice as it is at 0 K, whether or not that survives to this temperature.", "The force constants were fitted to the forces in 118 randomly displaced supercells, with Born charges found by perturbation theory with PBEsol+U, on the crystal as relaxed in that, with a U of 6.2 eV on Ni.", "The forces are those of the antiferromagnetic state that was calculated, at 0 K. Heat that the spins carry is left out, and so is their scattering of phonons. That scattering would lower the lattice's part, above all where the spins are disordered. In our test at 300 K, MnF₂, MnO and MnTe, and NiO and Fe₂O₃ with a U, came out at 0.7 to 1.4 times their measured conductivities, but Cr₂O₃ at 3.4 times.", "The strongest bonds set the cubic forces' share, which says little of a loosely held atom.", "The carriers' medians are weighted by the heat that each mode carries, and that of the free path needn't be the product of the other two. These medians follow whichever modes still carry the heat, so more scattering can raise them.", "Branches are counted from the lowest at each wavevector.", "The phonons' mesh has 686 wavevectors, and a listed mode's share of the heat is that of all its equivalent wavevectors together. The modes nearest Γ also stand for the longer waves that the mesh misses, so their shares, and those of the lowest frequencies, depend on the mesh.", "Tunnelling between branches is in the conductivity, and is left out of the shares of the heat and of the medians.", "The crystal is taken as perfectly ordered, and any mixing of its elements on one kind of site, as in a solid solution, would usually lower the conductivity, and greatly if their masses differ widely.", "An element's sites are numbered in the order in which the structure lists them.", "The heat capacity and the diffusivity too are the vibrations' alone.", "Wavevectors q are in the reciprocal axes of the conventional cell.", "The remaining notes are on the crystal's structure and ground state.", "In our tests on five chlorides and bromides, the gap in r²SCAN with a U was up to 1.5 eV too narrow. We have tested no fluoride, whose gap may be several eV too narrow.", "r²SCAN+U can choose the wrong magnetic order, or give one to a crystal that really has none."], "values": {"conductivity_W_per_m_K": 14, "conductivity_by_axis_W_per_m_K": {"a": 12, "b": 12, "c": 17}, "isotopically_pure_conductivity_W_per_m_K": 14, "conductivity_in_100_nm_grains_W_per_m_K": 10, "conductivity_by_axis_within_one_100_nm_grain_W_per_m_K": {"a": 9.0, "b": 9.0, "c": 12}, "frequency_below_which_heat_is_carried_in_100_nm_grains_cm-1": {"50%": 118, "90%": 264}, "percent_of_heat_by_the_lowest_three_branches_in_100_nm_grains": 53, "lattice_thermal_diffusivity_mm2_per_s": 4.5, "isochoric_heat_capacity_MJ_per_m3_K": 3.09, "heat_carriers": {"median_free_path_nm": 27, "median_speed_km_per_s": 3.3, "median_lifetime_ps": 7.8, "percent_of_heat_capacity_that_carries_half_the_heat": 2.4}, "frequency_below_which_heat_is_carried_cm-1": {"50%": 100, "90%": 239}, "percent_of_heat_by_frequency_cm-1": {"0 to 50": 15, "50 to 100": 35, "100 to 150": 25, "150 to 200": 10, "200 to 250": 6, "250 to 300": 4, "over 300": 5}, "percent_of_heat_by_branch": {"1": 29, "2": 20, "3": 14, "4": 8, "5": 3, "6": 4, "7 to 36": 22}, "modes_that_carry_the_most_heat": [{"branch": 3, "at": "q = (1/7, 0, 1/7)", "equivalent_wavevectors": 8, "frequency_cm-1": 74, "speed_km_per_s": 6.7, "lifetime_ps": 14, "percent_of_heat": 2.7}, {"branch": 3, "at": "q = (0, 0, 1/7)", "equivalent_wavevectors": 2, "frequency_cm-1": 56, "speed_km_per_s": 7.1, "lifetime_ps": 36, "percent_of_heat": 2.4}, {"branch": 2, "at": "q = (1/7, 0, 0)", "equivalent_wavevectors": 4, "frequency_cm-1": 26, "speed_km_per_s": 3.5, "lifetime_ps": 79, "percent_of_heat": 2.4}, {"branch": 1, "at": "q = (1/7, 0, 1/7)", "equivalent_wavevectors": 8, "frequency_cm-1": 32, "speed_km_per_s": 3.3, "lifetime_ps": 46, "percent_of_heat": 2.3}, {"branch": 1, "at": "q = (1/7, 0, 0)", "equivalent_wavevectors": 4, "frequency_cm-1": 16, "speed_km_per_s": 2.3, "lifetime_ps": 150, "percent_of_heat": 2.0}, {"branch": 3, "at": "q = (1/7, 0, 0)", "equivalent_wavevectors": 4, "frequency_cm-1": 54, "speed_km_per_s": 7.2, "lifetime_ps": 16, "percent_of_heat": 2.0}, {"branch": 2, "at": "q = (1/7, 0, 1/7)", "equivalent_wavevectors": 8, "frequency_cm-1": 44, "speed_km_per_s": 4.0, "lifetime_ps": 28, "percent_of_heat": 2.0}, {"branch": 1, "at": "q = (1/7, 1/7, 1/7)", "equivalent_wavevectors": 8, "frequency_cm-1": 44, "speed_km_per_s": 3.4, "lifetime_ps": 38, "percent_of_heat": 1.7}], "heat_capacity_weighted_anharmonic_linewidth_percent_of_frequency": 1.3, "cubic_forces_at_classical_thermal_displacements_percent_of_harmonic": 20, "four_phonon_percent_of_heat_carrying_phonons_scattering": 7, "tunnelling_percent_of_conductivity": 5}, "structure": {"cell": {"a": 6.57, "c": 6.117}, "sites": [["Mg", "4a", 0, 0, 0], ["Ni", "4a", 0, 0, 0.4972], ["F", "8b", 0, 0.196, 0.7504], ["F", "8b", 0, 0.1982, 0.2456]], "relaxed_in": "r²SCAN+U (U = 2.4 eV on Ni)", "starting_structure": "a calculated one from the Alexandria database"}, "ground_state": {"method": "r²SCAN+U", "program": "dft", "energy_above_hull_meV_per_atom": 1, "magnetic_order": "antiferromagnetic"}, "notes_on_the_results": {"notes": ["The conductivity would be 8% higher without four-phonon scattering, and unchanged in the relaxation-time approximation.", "Our own correction for the longest sound waves, which phono3py's mesh samples poorly, gives 9% of the conductivity.", "The grains' walls are taken to scatter every phonon. The conductivity in grains includes 0.68 W/(m K) of tunnelling, which was calculated again with the walls' scattering added to the modes' widths. The values by axis within one grain include tunnelling.", "Tunnelling isn't calculated again for the mean values without four-phonon scattering and with one isotope of each element, but is held at 0.69 W/(m K).", "By the fitted force constants, the lowest optical mode at Γ is 73 cm⁻¹, moving the atoms mostly perpendicular to c, with 100% of its kinetic energy on F (51% on F1 and 49% on F2); and the lowest mode of the waves that double the cell, at the zone-boundary point q = (0, 0, 1), is 99 cm⁻¹, moving the atoms mostly perpendicular to c, with 51% of its kinetic energy on Ni, 31% on F (16% on F1 and 15% on F2) and 18% on Mg. A mode can be low because its atoms are heavy, so these shares needn't show which atom is held most loosely.", "A separate calculation of its harmonic spectrum, by frozen waves, found no imaginary mode at its own wavevectors."]}, "run_times": {"this_property": ["Drawing of randomly displaced supercells: 1 s on 4 vCPUs (AMD EPYC).", "r²SCAN+U single point, 106 runs (spin-polarised): from 9 s (36 atoms, 12 k-points) to 22 s (60 atoms, 9 k-points) on 16 vCPUs (AMD EPYC), summing to 27 min.", "r²SCAN+U single point, 16 runs (36 atoms, spin-polarised): from 17 s to 33 s (both of those: 2×2×2 k-mesh) on 4 vCPUs (AMD EPYC), summing to 6.5 min.", "PBEsol+U single point, 2 runs (12 atoms, spin-polarised): 12 s (4×4×4 k-mesh) and 20 s (256 k-points) on 4 vCPUs (AMD EPYC).", "PBEsol+U relaxation (12 atoms, 4×4×4 k-mesh, spin-polarised, 5 steps): 20 s on 4 vCPUs (AMD EPYC).", "PBEsol+U single point with band energies (12 atoms, 256 k-points, bands at 95 k-points, spin-polarised): 15 s on 16 vCPUs (AMD EPYC).", "PBEsol+U single point with band energies (12 atoms, 256 k-points, bands at 17 k-points, spin-polarised): 33 s on 4 vCPUs (AMD EPYC).", "PBEsol+U DFPT permittivity and Born charges with their ground state (12 atoms, 4×4×4 k-mesh, further k-points of its own for the field's response, spin-polarised): 19 s on 16 vCPUs (AMD EPYC).", "phono3py and FourPhonon, phonon Boltzmann transport with three-phonon scattering and randomly sampled four-phonon processes, after a fit of force constants to given forces (12 atoms, 686 three-phonon q-points): 2.5 min on 16 vCPUs (AMD EPYC).", "Together these used 8.6 vCPU-hours."]}}